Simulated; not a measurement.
{"formula": "Ce2SnBr8", "space_group": "C2/m", "property": "refractive index and optical absorption", "method": {"name": "r²SCAN+rVV10 by independent particles, moved to HSE06's gap, without excitons, local fields, phonons or spin–orbit coupling", "program": "dft", "known_error": "We have no test on magnets, and in our tests on 54 other crystals with direct gaps over 1.2 eV, it missed the refractive index measured below the gap by 3% on average."}, "notes": ["Spin–orbit coupling, which is left out, splits a partly filled f shell, and may change the gap and this spectrum markedly.", "The onsets share the error of HSE06's gap. We have no test on such magnets, and in our tests on 44 magnetic insulators of 3d metals HSE06 missed the measured gap by 0.7 eV on average.", "The remaining notes are on the crystal's structure and ground state.", "r²SCAN leaves the 4f electron of trivalent Ce at the Fermi level, which can make an insulator a metal. A partly filled 4f shell has several states in r²SCAN, and a calculation can end in one that is up to 0.1 eV per atom above the lowest.", "r²SCAN+rVV10 can choose the wrong magnetic order, or give one to a crystal that really has none."], "caution": "Some of these results are doubtful; see the notes after them.", "values": {"refractive_index_at_long_wavelengths": 1.98, "electronic_permittivity": 3.92, "refractive_index_at_589_nm": 2.03, "refractive_index_at_589_nm_by_polarisation": {"at 38° from c": 1.93, "at 4° from b": 2.06, "at 40° from a": 2.09}, "birefringence_at_long_wavelengths": 0.134, "birefringence_at_589_nm": 0.155, "abbe_number": 27, "onset_of_direct_absorption_at_1_per_μm_eV": 3.9, "onset_above_band_gap_eV": 0.74, "onset_of_direct_absorption_at_10_per_μm_eV": 4.0, "direct_absorption_at_589_nm_per_μm": 0, "efficiency_of_an_ideal_solar_cell_0.5_μm_thick_by_direct_absorption_percent": 0.4}, "structure": {"cell": {"a": 21.665, "b": 4.215, "c": 7.72, "beta": 91.18}, "sites": [["Ce", "4i", 0.3397, 0, 0.6693], ["Sn", "2a", 0, 0, 0], ["Br", "4i", 0.1093, 0, 0.5464], ["Br", "4i", 0.1382, 0, 0.0411], ["Br", "4i", 0.2631, 0, 0.3131], ["Br", "4i", 0.4819, 0, 0.7376]], "relaxed_in": "r²SCAN+rVV10", "starting_structure": "a calculated one from the Alexandria database"}, "ground_state": {"method": "r²SCAN+rVV10", "program": "dft", "energy_above_hull_meV_per_atom": 38, "magnetic_order": "antiferromagnetic", "kind_of_order_is_decided_in_this_method": false}, "notes_on_the_results": {"notes": ["Every transition is moved up by 2.27 eV, which makes the least direct gap 3.32 eV, as in HSE06. The band gap in HSE06 is 3.15 eV, and without phonons nothing is absorbed between the two.", "The transition across r²SCAN+rVV10's least direct gap is forbidden or nearly so: its Kane energy 2|p|²/m is under 0.01 eV. The first transition at that point whose mean Kane energy is 1 eV or more lies 2.73 eV higher.", "Direct absorption that is under 1 per μm, but can still matter in a thick piece, begins at the least direct gap of 3.32 eV.", "Some polarisation reaches 1 per μm at 3.34 eV, but from 3.41 to 3.88 eV none does, and only at 4.04 eV do they all. The first polarisation lies at 50° from b and the last at 33° from c, 89° apart. In between, the strongest absorption falls back to 0.00 per μm, at 3.59 eV.", "Up to 10 eV, the mean ε₂, smoothed by 0.1 eV, has 5 peaks, of which the lowest in energy and the most prominent are 0.78 at 4.0 eV, 5.2 at 6.5 eV, 6.1 at 7.4 eV and 6.1 at 8.8 eV.", "Sunlight (AM1.5G) offers 1.2 mA/cm² above the band gap of 3.15 eV, of which a film 500 nm thick on a mirror, with no reflection at its front, absorbs 0.1 by direct transitions. With only the radiative loss of a perfect absorber with that gap, a film's efficiency would be 0.4%. That is as uncertain as the absorption near the edge.", "The shift exceeds the gap that it corrects, so the strength of the absorption near the edge is uncertain. Where that absorption is strong, the index is uncertain too, even at long wavelengths. In a magnet one shift for all transitions is crude, and those within an ion's own shell, which colour many such crystals, are missing. Its magnetic order, with its orbitals, has less symmetry than the given structure, and so adds to any difference between polarisations. Domains, or warmth, would average that part out. Local fields would lower the index and the absorption most for light polarised perpendicular to its layers. In our tests on four layered semiconductors, that index less the one within the layers was 0.2 to 0.6 too high, so a large birefringence may be half the real one, and a small one many times too small or of the wrong sign. r²SCAN+rVV10 misplaces the f levels of Ce, so the transitions from or to them are unreliable.", "A weaker band lies below the main absorption, and the onset at 1 per μm may be either's.", "The remaining notes are on the crystal's structure and ground state.", "The magnetic order is undecided, since the states that were compared may fill their orbitals differently.", "In its magnetic order, a distortion shifts atoms by up to 0.01 Å, which is averaged out in the structure that is given.", "Beside the open 4f shell of trivalent Ce, the gap in r²SCAN+rVV10 usually opens at the 4f levels, and one of this size was typically a third of HSE06's in our tests."]}, "run_times": {"this_property": ["HSE06 single point with band energies, with its SCF unconverged (22 atoms, 12 k-points, bands at 4 k-points, spin-polarised): 1.8 min on 32 vCPUs (Intel Xeon).", "HSE06 single point with band energies (22 atoms, 12 k-points, bands at 4 k-points, spin-polarised): 34 min on 32 vCPUs (Intel Xeon).", "r²SCAN+rVV10 single point with independent-particle optics, with its SCF unconverged (22 atoms, 64 k-points, 170 empty bands, spin-polarised): 7.0 min on 16 vCPUs (Intel Xeon).", "r²SCAN+rVV10 single point with independent-particle optics (22 atoms, 64 k-points, 170 empty bands, k·p interpolation between the k-points, spin-polarised): 27 min on 32 vCPUs (Intel Xeon).", "r²SCAN+rVV10 single point with independent-particle optics (22 atoms, 64 k-points, 1 k-point for the optics, 84 empty bands, spin-polarised): 11 min on 16 vCPUs (Intel Xeon).", "Together these used 38 vCPU-hours."]}}